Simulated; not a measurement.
{"formula": "KNaHgTe2", "space_group": "I-4m2", "property": "effective masses", "method": {"name": "r²SCAN+rVV10 without spin–orbit coupling or phonons, as the bare bands' conductivity masses, averaged over each edge's carriers at 300 K", "program": "The DFT code and BoltzTraP2 26.3.1", "known_error": "In our tests against HSE06 with spin–orbit coupling, r²SCAN's mean masses were 8% off for the electrons of 12 semiconductors and 13% off for the holes of nine, which were mostly too light."}, "notes": ["A carrier's mass is the harmonic mean over directions.", "The distance to the next band is the least at one k-point, among the states within 0.1 eV of the edge.", "Spin–orbit coupling on its heavy atoms can change the masses markedly.", "The remaining notes are on the crystal's structure and ground state.", "The ground state's two gaps alone don't show whether spin–orbit coupling has inverted the bands.", "Without spin–orbit coupling, a narrow gap in r²SCAN+rVV10 of a compound of Sb, Te, Hg or Tl can be too wide as well as too narrow.", "With spin–orbit coupling a gap in r²SCAN+rVV10 is usually too narrow, unless the bands are inverted, so it needn't be nearer the real one than the gap without."], "caution": "The crystal's structure or ground state is in some doubt; see the notes after the results.", "structure": {"cell": {"a": 4.639, "c": 15.137}, "sites": [["K", "2a", 0, 0, 0], ["Na", "2c", 0, 0.5, 0.25], ["Hg", "2d", 0, 0.5, 0.75], ["Te", "4e", 0, 0, 0.3712]], "relaxed_in": "r²SCAN+rVV10", "starting_structure": "a calculated one from the Alexandria database"}, "values": {"electron_mass_mₑ": 0.12, "electron_masses_by_direction_mₑ": {"in the ab plane": 0.19, "along c": 0.07}, "electron_density_of_states_mass_mₑ": 0.12, "effective_density_of_conduction_states_at_300_K_per_cm3": 1.1e+18, "conduction_bottom_at": "Γ", "distance_to_the_next_conduction_band_eV": 2.34, "hole_mass_mₑ": 0.3, "hole_masses_by_direction_mₑ": {"in the ab plane": 2.9, "along c": 0.11}, "hole_density_of_states_mass_mₑ": 1.1, "effective_density_of_valence_states_at_300_K_per_cm3": 2.8e+19, "valence_top_at": "Γ", "distance_to_the_next_valence_band_eV": 0.36}, "ground_state": {"method": "r²SCAN+rVV10", "program": "dft", "energy_above_hull_meV_per_atom": 21, "magnetic_order": "none"}, "notes_on_the_results": {"notes": ["The remaining notes are on the crystal's structure and ground state.", "The crystal lies 21 meV per atom above another structure of this formula, one from our own calculations in space group Cm."]}, "run_times": {"this_property": ["r²SCAN+rVV10 single point with band energies, 2 runs (5 atoms, 147 k-points): 27 s (bands at 48 k-points) and 35 s (bands at 135 k-points) on 4 vCPUs (Intel Xeon).", "r²SCAN+rVV10 single point with band energies, 4 runs (5 atoms, 147 k-points): from 8 s to 10 s (both of those: bands at 320 k-points) on 16 vCPUs (Intel Xeon), summing to 36 s.", "BoltzTraP2, band interpolation and Boltzmann transport (5 atoms, 4 bands, 655 irreducible k-points): 19 s on 4 vCPUs (AMD EPYC).", "Together these used 15 vCPU-minutes."]}}